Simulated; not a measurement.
{"formula": "Li4MnTi3S8", "space_group": "R-3m", "property": "band gap", "method": {"name": "HSE06, without phonons or spin–orbit coupling", "program": "dft", "known_error": "In our tests on 44 magnetic insulators of 3d metals, HSE06 missed the measured gap, mostly an edge of absorption, by 0.7 eV on average, and was usually too wide."}, "notes": ["HSE06 can hold up moments and open a false gap in a compound that is really a metal, as many with one d electron or a mixed valence are.", "The remaining notes are on the crystal's structure and ground state.", "Without a U, r²SCAN can turn an insulating sulfide or selenide with moments into a metal, as r²SCAN did GaV₄S₈ in our tests, though most such metals had no gap in HSE06 either.", "r²SCAN can give a metal moments that are too large, or that the real one lacks, and can choose the wrong order."], "caution": "The crystal's structure or ground state is in some doubt; see the notes after the results.", "structure": {"cell": {"a": 7.09, "c": 18.134}, "sites": [["Li", "3a", 0, 0, 0], ["Li", "9e", 0.5, 0, 0], ["Mn", "3b", 0, 0, 0.5], ["Ti", "9d", 0.5, 0, 0.5], ["S", "6c", 0, 0, 0.2451], ["S", "18h", 0.1634, 0.8366, 0.0886]], "relaxed_in": "r²SCAN", "starting_structure": "a calculated one from the Alexandria database"}, "values": {"band_gap_eV": 0.8, "gap_type": null, "least_direct_gap_eV": null}, "ground_state": {"method": "r²SCAN", "program": "dft", "energy_above_hull_meV_per_atom": 9, "band_gap_eV": 0.0, "magnetic_order": "antiferromagnetic", "kind_of_order_is_decided_in_this_method": false}, "notes_on_the_results": {"notes": ["Whether the gap is direct is left open, since the calculated cell, of 32 atoms, is nearly 8 copies of a smaller one, whose bands it folds together.", "The structure was relaxed as a metal's, since r²SCAN leaves it no gap.", "The remaining notes are on the crystal's structure and ground state.", "The magnetic order is undecided, since the lowest states are too close to rank with confidence."]}, "run_times": {"this_property": ["HSE06 single point, with its SCF unconverged, 2 runs (32 atoms, 32 k-points, spin-polarised): 2.5 to 4.5 min each on 16 vCPUs.", "PBEsol+U single point, 2 runs (32 atoms, 4 k-points, spin-polarised): 11 to 15 s each on 4 vCPUs (Intel Xeon).", "PBEsol+U search for the lowest filling of the orbitals (32 atoms, 4 k-points, spin-polarised, light settings): 18 min on 4 vCPUs (Intel Xeon).", "HSE06 single point (32 atoms, 32 k-points, spin-polarised): 2.7 min on 32 vCPUs (Intel Xeon).", "Together these used 4.5 vCPU-hours."]}}